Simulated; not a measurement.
{"formula": "NdIr2Ge2", "space_group": "P4/nmm", "property": "Bader charges", "method": {"name": "r²SCAN, with Bader's analysis of the density", "program": "our DFT code", "known_error": "In our tests on ten compounds of lanthanides with 4f in the core, our DFT code's charge on the lanthanide was 0.03 to 0.08 e higher than VASP's, and no other element's differed by more."}, "notes": ["Sites are numbered by element in the order of the structure's list, and are given only where an element's atoms differ by 0.05 e or more.", "A Bader charge is not an oxidation state: in a salt it's usually smaller, and in an alloy it also counts how the atoms share the space.", "Our own script averages the atoms' charges, and gives any maximum of the density on a bond between two like atoms of a non-metal or metalloid to those atoms.", "Electrons between the atoms, as in an electride, count as an atom's unless the density has a maximum there.", "The values leave out spin–orbit coupling.", "The remaining notes are on the crystal's structure and ground state.", "Nd is calculated as trivalent, with its 4f electrons held in the core, so their moment and levels are left out. Its PAW file is pslibrary's, regenerated with an added f projector that was set by agreement with VASP.", "The ground state's values with spin–orbit coupling are our DFT code's without it, plus the changes that VASP finds in r²SCAN, since our DFT code can't add it with our PAW files that hold 4f electrons in the core."], "values": {"mean_charges_e": {"Nd": 1.69, "Ir": -1.13, "Ge": 0.29}, "charges_of_unlike_sites_e": {"Ir1": -0.88, "Ir2": -1.38}, "mean_basin_volumes_Å3": {"Nd": 18.5, "Ir": 22.0, "Ge": 14.4}}, "structure": {"origin_choice": 2, "cell": {"a": 4.262, "c": 10.059}, "sites": [["Nd", "2c", 0.25, 0.25, 0.255], ["Ir", "2a", 0.75, 0.25, 0], ["Ir", "2c", 0.25, 0.25, 0.6263], ["Ge", "2b", 0.75, 0.25, 0.5], ["Ge", "2c", 0.25, 0.25, 0.8689]], "relaxed_in": "r²SCAN", "starting_structure": "a calculated one from the Materials Project"}, "ground_state": {"method": "r²SCAN", "program": "our DFT code", "energy_above_hull_meV_per_atom": 0, "magnetic_order_without_4f_moments": "none"}, "run_times": {"this_property": ["Our DFT code, r²SCAN single point with Bader charges (10 atoms, 486 k-points): 39 s on 4 vCPUs (AMD EPYC)."]}}